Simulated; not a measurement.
{"formula": "Sr2Au4ZnIn3", "space_group": "P-4m2", "property": "plasma frequency and Fermi velocity", "method": {"name": "r²SCAN", "program": "The DFT code and BoltzTraP2 26.3.1", "known_error": "In our tests on 28 metals, its plasma frequencies missed the measured ones by 13% in the median and were mostly too high, most of all in the magnets Fe and FeSn, at 1.7 and 2.6 times the measured."}, "notes": ["BoltzTraP2 interpolated the bands from 550 irreducible k-points. The sums over the Fermi surface are at 300 K, without spin–orbit coupling. The plasma frequency is Drude's, unscreened. All electrons are taken to have one mean free path λ, which isn't calculated. Correlations that make electrons heavier are left out."], "structure": {"cell": {"a": 4.744, "c": 10.806}, "sites": [["Sr", "2g", 0, 0.5, 0.2483], ["Au", "1a", 0, 0, 0], ["Au", "1b", 0.5, 0.5, 0], ["Au", "2g", 0, 0.5, 0.621], ["Zn", "1c", 0.5, 0.5, 0.5], ["In", "1d", 0, 0, 0.5], ["In", "2g", 0, 0.5, 0.8711]], "relaxed_in": "r²SCAN", "starting_structure": "a calculated one from the Alexandria database"}, "values": {"plasma_frequency_eV": 4.86, "rms_fermi_velocity_1e5_m_per_s": 6.86, "resistivity_times_mean_free_path_1e-16_ohm_m2": 15.2, "lowest_plasma_frequency_eV": 4.15, "highest_plasma_frequency_eV": 5.18, "resistivity_times_mean_free_path_along_best_axis_1e-16_ohm_m2": 12.9, "resistivity_times_mean_free_path_along_worst_axis_1e-16_ohm_m2": 23.4}, "ground_state": {"method": "r²SCAN", "program": "dft", "energy_above_hull_meV_per_atom": 42, "magnetic_order": "none"}, "notes_on_the_results": {"notes": ["The plasma frequency is 5.18 eV in the ab plane and 4.15 along c, with a root mean square of 4.86. On their own k-mesh, these sums have 0.47 states per eV and atom at the Fermi level.", "The resistivity times λ is 12.9 × 10⁻¹⁶ Ω m² in the ab plane and 23.4 along c, with a harmonic mean of 15.2."]}, "run_times": {"this_property": ["r²SCAN single point with band energies (10 atoms, 196 k-points, bands at 40 k-points): 33 s on 4 vCPUs (AMD EPYC).", "r²SCAN single point with band energies, 6 runs (10 atoms, 196 k-points): from 15 s (bands at 93 k-points) to 42 s (bands at 320 k-points) on 16 vCPUs (AMD EPYC), summing to 3.1 min.", "BoltzTraP2, band interpolation and Boltzmann transport, 4 runs (10 atoms, 8 bands): from 5 s (40 irreducible k-points) to 7 s (550 irreducible k-points) on 4 vCPUs (AMD EPYC), summing to 25 s.", "Together these used 53 vCPU-minutes."]}}